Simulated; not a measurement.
{"formula": "Dy(HCO2)3", "space_group": "R3m", "property": "Bader charges", "method": {"name": "r²SCAN, with Bader's analysis of the density", "program": "our DFT code", "known_error": "In our tests on ten compounds of lanthanides with 4f in the core, our DFT code's charge on the lanthanide was 0.03 to 0.08 e higher than VASP's, and no other element's differed by more."}, "notes": ["A Bader charge is not an oxidation state: in a salt it's usually smaller, and in an alloy it also counts how the atoms share the space.", "Our own script averages the atoms' charges, and gives any maximum of the density on a bond between two like atoms of a non-metal or metalloid to those atoms.", "The remaining notes are on the crystal's structure and ground state.", "Dy is calculated as trivalent, with its 4f electrons held in the core, so their moment and levels are left out. Its PAW file is pslibrary's, regenerated with an added f projector that was set by agreement with VASP.", "The gap in r²SCAN is usually too narrow, but the 4f levels that are left out, above all Pr's and Tb's, can really lie inside a wide gap, and make the real one narrower still."], "values": {"mean_charges_e": {"Dy": 2.34, "H": 0.14, "C": 1.67, "O": -1.29}, "mean_basin_volumes_Å3": {"Dy": 13.3, "H": 4.2, "C": 5.6, "O": 13.2}}, "structure": {"cell": {"a": 10.342, "c": 3.951}, "sites": [["Dy", "3a", 0, 0, 0], ["H", "9b", 0.1614, 0.8386, 0.4769], ["C", "9b", 0.1796, 0.8204, 0.2125], ["O", "9b", 0.1313, 0.8687, 0.9836], ["O", "9b", 0.2494, 0.7506, 0.1604]], "relaxed_in": "r²SCAN", "starting_structure": "a calculated one from the Open Quantum Materials Database"}, "ground_state": {"method": "r²SCAN", "program": "our DFT code", "energy_above_hull_meV_per_atom": 129, "magnetic_order_without_4f_moments": "none"}, "run_times": {"this_property": ["Our DFT code, r²SCAN single point with Bader charges (13 atoms, 432 k-points): 23 s on 4 vCPUs (AMD EPYC)."]}}